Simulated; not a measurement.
{"formula": "Ba2Mg3Zn6", "space_group": "Cmmm", "property": "optical response and colour of a metal", "method": {"name": "r²SCAN", "program": "dft", "known_error": "In our tests on 21 metals, its reflectance near 633 nm missed the measured one by 4 percentage points in the median, but by 19 to 28 in copper, TiN and AuAl₂, and in an earlier test by 38 in VN."}, "notes": ["The spectrum is that of independent particles, without local fields or spin–orbit coupling. The free electrons' damping isn't calculated, but taken as 0.1 eV. The transitions between bands are smeared by 0.1 eV, and their lifetimes, which would smooth peaks and dips, are left out.", "A reflectance is a flat surface's at normal incidence, and the colour is that of its mirror reflection in daylight. They and ε are means over polarisations. The film is free-standing and has that mean ε, and the sunlight is AM1.5G. The sphere is far smaller than the wavelength, and a value for a range is a mean over photon energy.", "The lowest plasmon is taken as the first energy at which ε₁ rises through zero with an ε₂ under 2, or under 5 if that zero is sharp. The strongest peak of energy loss can lie far higher. Over 8 eV ε₁ often grazes zero, so the plasmon can be many eV wide, and another zero could have counted. Its energy hasn't been tested against measurement."], "structure": {"cell": {"a": 9.912, "b": 12.174, "c": 4.592}, "sites": [["Ba", "4i", 0, 0.2134, 0], ["Mg", "2c", 0.5, 0, 0.5], ["Mg", "4g", 0.2947, 0, 0], ["Zn", "4h", 0.1229, 0, 0.5], ["Zn", "8q", 0.2156, 0.3474, 0.5]], "relaxed_in": "r²SCAN", "starting_structure": "a calculated one from the Alexandria database"}, "values": {"unscreened_plasma_energy_of_free_electrons_eV": 4.26, "least_unscreened_plasma_energy_over_polarisations_eV": 3.81, "polarisation_of_plasmon_and_onset": "along c", "lowest_plasmon_eV": 10.2, "interband_onset_eV": null, "reflectance_percent": {"450 nm": 62, "550 nm": 65, "633 nm": 67, "650 nm": 67}, "permittivity_at_633_nm": {"ε1": -11, "ε2": 12}, "interband_ε2": {"0.5 eV": 92, "0.75 eV": 56, "1 eV": 36, "1.25 eV": 26, "1.5 eV": 20, "2 eV": 11, "3 eV": 5.6, "5 eV": 3.7}, "plasmonic_quality_−ε1/ε2_at_633_nm": 0.95, "colour_CIELAB": {"L*": 84, "a*": 0, "b*": 3, "C*": 3}, "sunlight_absorbed_by_an_opaque_piece_percent": 30, "daylight_through_a_10_nm_film_percent": 34, "width_of_hyperbolic_range_eV": 0.0, "absorption_of_a_small_sphere_in_water_um2_per_um3": {"400 to 700 nm": 24, "700 to 1350 nm": 4.8}, "mean_interband_ε2_from_800_to_2500_nm": 42}, "ground_state": {"method": "r²SCAN", "program": "dft", "energy_above_hull_meV_per_atom": 55, "magnetic_order": "none"}, "notes_on_the_results": {"notes": ["The free electrons' plasma energy is 4.26 eV (3.8 along a, 4.1 along b and 4.8 along c). The plasmon is given for light polarised along c, where the crystal conducts best. With the transitions between bands, the lowest plasmon lies at 10.20 eV, where that polarisation's ε₁ rises through zero and ε₂, with the free electrons' part, is 0.47.", "For light polarised along c, the ε₂ of the transitions between bands is already over 1 at 0.3 eV, the lowest energy that is looked at, so no onset is given. A clear window, in which it stays under 1 just above the plasmon, is looked for only where the plasmon lies under 5 eV.", "At 633 nm, by axis, ε is −15 + 12i along a, −15 + 15i along b and −4.1 + 9.2i along c. Depending on the polarisation, it reflects 75% along a, 73% along b and 52% along c, a contrast of 22 points by the unrounded values.", "The absorption of a small sphere of it in water has no strong, clear peak between 0.5 and 5 eV, but rises to 138 μm² per μm³ by 5 eV. The sphere's plasmon needs ε₁ near −3.5 and a small ε₂."]}, "run_times": {"this_property": ["r²SCAN single point with independent-particle optics (11 atoms, 240 k-points, 120-point k-mesh for the optics, 150 bands, k·p interpolation between the k-points): 1.9 min on 4 vCPUs (AMD EPYC)."]}}